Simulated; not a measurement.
{"film": "amorphous Ga–Zn oxide (Ga:Zn = 2:1)", "defect": "one added H", "method": "Plane-wave PAW DFT in VASP 6.6.1, with the potentials In_d, Ga_d_GW, Zn, O and H, at 450 eV, in a periodic amorphous cell of about 72 metal atoms, made self-consistent at the one k-point (¼, ¼, ¼). Each run begins with a rough one in PBEsol, which in a charged cell gives a BRMIX warning, as it starts from neutral atoms. Every run is a single point at a structure that r²SCAN relaxed in our DFT code, in a cell that a learned potential had quenched. A defect's structure is a minimum from a search about one site. It needn't be the lowest there, nor its charge the stable one. The cell has one defect for about 100 O, and a uniform background cancels any charge. Its O are matched to the perfect film's by the least movement, which also names any vacant site, and a distance from the defect is from the nearest of that site and its H. r²SCAN and LAK are meta-GGAs, and HSE06 is a screened hybrid. A shift is a core electron's binding energy, as XPS sees it, less its element's mean in the perfect cell. An initial-state shift has no hole, and is that of the depth of r²SCAN's 1s level, for the metals too. A shift with the hole comes from the cost in total energy of taking an electron from one atom's O 1s, In 3d, Ga 2p or Zn 2p shell and out of the cell, while the valence electrons relax, without spin, and the atoms and the other core electrons are held. That cost less the 1s level's depth is set against its mean over eight O, or two atoms of that metal, drawn at random from the perfect cell, and the difference is added to the initial-state shift. A defect's cell is aligned with the perfect one on the levels of the half of the atoms that lie furthest from the defect. The atoms described are any hydroxyl's O, the nearest metal to any H on metal and, where electrons are trapped, the nearby metal or pair of metals whose spheres gain most s electrons in r²SCAN. Beside an H, those must also match the metals that hold the electrons in our DFT code. If that leaves no O or no metal, the most changed one is added, which is that within 4 Å whose 1s level the defect moves most, up or down. In, Ga and Zn count as bonded to O within 2.65, 2.35 and 2.5 Å, and to H within 2.45, 2.2 and 2.25, and H to O within 1.3.", "film's_making": "The film is modelled by 8 cubic, periodic and stoichiometric cells of 168 atoms, with no surface and no hydrogen of their own. A learned potential cooled each from a melt, at 10 K/ps from 1,900 to 700 K, at no pressure. r²SCAN relaxed the cells to zero pressure, though a cube keeps a shear stress of about 1 GPa, and aged them: it put a vacancy (neutral, and +2) or a proton at each O, or a hydride beside each metal atom, relaxed, undid that and relaxed again, and kept any form that was over 0.04 eV lower with no O–O or metal–metal bond. A wider search can still find lower ones. A sputtered or ALD film isn't made so, and its structure may differ.", "known_errors": "An initial-state shift can have the wrong sign beside a defect: in our first 450 or so defects, r²SCAN's hole added 0.4 to 1.0 eV at a hydroxyl, and took 0.3 to 1.0 eV from a metal with trapped electrons, 0.2 ± 0.1 from a hydride's metal and 0.1 ± 0.2 from an O beside a vacancy. Beside a charged defect that was alone, with no free carriers, the shifts would be roughly 0.2 eV higher for each positive charge and lower for each negative one, which can be 100% of them, and that isn't added. The few drawn atoms leave the zero of the shifts with a hole unsure by about 0.04 eV, or 8% of a shift of 0.5 eV. In five defects' cells, a cutoff of 600 eV or four k-points moved r²SCAN's shifts by at most 0.01 eV, or 2% of their mean size. Between gases, such shifts were within about 5% of those of PySCF with all electrons, though each metal had only two or three gases. No larger cell was tried, and no second code has repeated a film.", "lab_check": "Against hydroxyls' measured O 1s shifts in eight crystalline hydroxides and oxyhydroxides, r²SCAN's were 14% (0.16 eV) off on average, mostly too small, which passes our bar of 25%. LAK's and HSE06's were 12% off. In amorphous InGaZnO₄, ZnGa₂O₄ and ZnAl₂O₄, seven separations of O 1s from a metal's line, less the same in that metal's own oxide, were 92% (0.23 eV) off in r²SCAN, which misses that bar, though the sources themselves scatter by 0.1 to 0.3 eV. The shifts of metal–metal bonds in GaSe and InSe had the right sign and were 33% too small, but are too few for a test. No shift at a vacancy or a hydride was checked.", "series": "XPS shifts: added H atoms in amorphous Ga–Zn oxide (Ga:Zn = 2:1)", "cell": {"name": "cell 6, site 112", "atoms_with_no_defect": "Ga48 Zn24 O96", "side_Å": 12.84, "film's_density_g/cm³": 5.08}, "charge": "−1", "hydrogen_is": "H on metal", "atoms_within_4_Å_of_the_defect_or_described_below,_by_their_numbers_in_this_cell,_xyz_in_Å": "H 168: 0.00 0.00 0.00; Ga 1: 0.79 1.24 0.71; Zn 59: -0.32 -1.26 -1.19; O 76: -0.43 -2.43 0.49; O 140: 0.44 2.61 -0.46; O 112: -0.05 1.29 2.37; O 166: -0.43 0.09 -2.72; O 127: 2.57 0.83 0.82; Ga 34: 0.29 1.89 -2.28; Ga 4: 0.82 -2.31 1.89; O 156: 1.95 0.93 -2.36; Ga 29: -1.91 1.16 2.32; O 123: -0.46 -1.55 2.90; O 159: -2.72 -0.45 1.87; O 153: 1.15 -2.21 -2.24; Ga 36: -1.90 -2.12 1.78; O 75: -2.58 2.00 0.76; Zn 54: 3.18 0.40 -1.01; Zn 65: -3.40 0.12 0.22; O 134: 2.57 -1.89 1.81; Ga 14: 1.45 -0.61 -3.35; O 151: -1.48 -2.66 -2.13; O 147: -1.51 2.66 -2.30; O 154: -3.55 -0.18 -1.60; Ga 15: -2.21 3.21 -0.68; Ga 33: 3.42 -0.26 2.04", "about_this_form": ["This form came from a search for H on metal, which usually isn't the lowest at this charge: in r²SCAN a hydroxyl beside a metal–metal bond is often lower.", "The film doesn't go back once this defect is undone, so its changes include a lasting rearrangement."], "atoms": [{"line": "O 1s of atom 156", "is": "the most changed O within 4 Å", "neighbours_(and_how_many_O_each_metal_has)": "Ga at 1.89 Å (5 O), Zn at 1.91 Å (4 O), Ga at 1.92 Å (5 O)", "from_the_defect_Å": 3.2, "in_the_perfect_film": "Ga at 1.82 Å (4 O), Ga at 1.85 Å (4 O), Zn at 2.00 Å (4 O)", "moved_from_there_Å": 0.48, "initial-state_shift_in_r²SCAN_eV": -0.54, "of_which_the_change_from_the_perfect_film_eV": -0.79, "shift_with_the_hole_eV": {"r²SCAN": -0.64, "LAK": -0.64, "HSE06": -0.67}}, {"line": "Ga 2p of atom 1", "is": "the nearest metal to an H on metal", "neighbours": "O at 1.83, 1.83 and 1.86 Å; H at 1.63 Å; nearest metal Zn at 3.07 Å", "from_the_defect_Å": 1.63, "in_the_perfect_film": "O at 1.86, 1.89, 1.90, 2.06 and 2.09 Å; nearest metal Ga at 2.78 Å", "moved_from_there_Å": 1.37, "initial-state_shift_in_r²SCAN_eV": 0.27, "of_which_the_change_from_the_perfect_film_eV": 0.18, "shift_with_the_hole_eV": {"r²SCAN": 0.05, "LAK": 0.04, "HSE06": 0.05}}], "other_atoms_within_4_Å": {"columns": "the atom (and its neighbours), its distance from the defect in Å, its initial-state shift in r²SCAN, and the change in that from the perfect film, in eV", "rows": ["Zn 59 (4 O and 1 H, was 4 O) 1.76 0.53 0.27", "O 76 (Ga2Zn, was Ga2Zn2) 2.52 -0.07 -0.19", "O 140 (Ga2Zn) 2.69 0.02 0.22", "O 112 (Ga3) 2.70 0.51 0.36", "O 166 (Ga2Zn2, was GaZn2) 2.75 -0.59 -0.11", "O 127 (Ga2Zn) 2.82 0.22 0.24", "Ga 34 (5 O, was 4 O) 2.98 -0.09 0.00", "Ga 4 (4 O) 3.10 0.08 -0.03", "Ga 29 (4 O) 3.22 0.11 0.07", "O 123 (Ga2Zn) 3.32 -0.59 -0.07", "O 159 (Ga2Zn) 3.33 0.19 0.35", "O 153 (Ga2Zn2) 3.35 0.29 -0.54", "Ga 36 (5 O) 3.35 -0.35 0.01", "O 75 (Ga3Zn) 3.36 0.32 -0.12", "Zn 54 (4 O) 3.36 -0.34 -0.14", "Zn 65 (4 O) 3.40 0.14 0.41", "O 134 (Ga3) 3.67 0.23 0.01", "Ga 14 (5 O, was 4 O) 3.70 -0.39 -0.56", "O 151 (GaZn3) 3.72 0.22 -0.32", "O 147 (Ga3) 3.82 0.03 -0.42", "O 154 (GaZn2) 3.90 -0.64 -0.08", "Ga 15 (4 O) 3.96 -0.06 -0.13", "Ga 33 (4 O) 3.99 0.16 0.07"]}, "initial-state_shifts_in_r²SCAN_of_the_cell's_96_O": {"mean_change_from_the_perfect_film_of_the_14_within_4_Å_eV": -0.1, "greatest_eV": {"here": 0.8, "at_the_same_sites_in_the_perfect_film": 0.83}, "number_over_+0.8_eV": {"here": 1, "at_the_same_sites_in_the_perfect_film": 2}}, "rough_addition_to_the_shifts_beside_the_defect_if_it_were_alone,_with_no_background_or_free_carriers,_as_a_point_charge_in_the_film's_calculated_static_permittivity_eV": -0.25, "mean_seconds_for_one_hole_on_16_vCPUs,_with_the_last_two_starting_from_r²SCAN's_orbitals": {"the start in PBEsol": 254, "r²SCAN": 312, "LAK": 364, "HSE06": 2886}, "run_times": ["r²SCAN ground state, with core levels and field gradients, in VASP, 2 runs (168 to 169 atoms): 411 to 596 s each on 16 vCPUs (AMD EPYC, Intel Xeon).", "single points with a core hole in r²SCAN, then LAK, then HSE06, in VASP, 2 runs (169 atoms): 3,750 to 3,889 s each on 16 vCPUs (AMD EPYC, Intel Xeon).", "LAK ground state, with core levels and field gradients, in VASP (169 atoms): 642 s on 16 vCPUs (Intel Xeon).", "HSE06 ground state, with core levels and field gradients, in VASP (169 atoms): 4,928 s on 16 vCPUs (AMD EPYC)."]}